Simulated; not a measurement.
{"formula": "Mg5CdS6", "space_group": "C2/m", "property": "electric field gradients and quadrupole couplings", "method": {"name": "r²SCAN", "program": "dft", "known_error": "In our tests on 74 crystals, 83 quadrupole couplings of various elements lay typically 10% from the measured ones, and within 25% four times in five, though small ones can be far off."}, "notes": ["The gradients are for atoms at rest. Vzz is the tensor's principal value of largest size. A coupling is the size of eQVzz/h, for the isotope's tabulated quadrupole moment Q (Stone, IAEA, INDC(NDS)-0833, 2021). A site's number counts its element's sites in the structure's order.", "The remaining notes are on the crystal's structure and ground state.", "The gap in r²SCAN is typically 20 to 30% too narrow, by our tests."], "values": {"sites": {"Mg1": {"Vzz_1e21_V_per_m2": -0.5, "asymmetry": 0.3, "Vzz_axis": "towards a neighbouring S", "isotope": "25Mg", "quadrupole_coupling_size_MHz": 2.42, "highest_NQR_line_MHz": 0.714}, "Mg2": {"Vzz_1e21_V_per_m2": 0.27, "asymmetry": 0.08, "Vzz_axis": "towards a neighbouring S", "isotope": "25Mg", "quadrupole_coupling_size_MHz": 1.3, "highest_NQR_line_MHz": 0.388}, "Mg3": {"Vzz_1e21_V_per_m2": -0.086, "asymmetry": 0.64, "Vzz_axis": "along c", "isotope": "25Mg", "quadrupole_coupling_size_MHz": 0.416, "highest_NQR_line_MHz": 0.117}, "Cd": {"Vzz_1e21_V_per_m2": 0.86, "asymmetry": 0.28}, "S1": {"Vzz_1e21_V_per_m2": 1.4, "asymmetry": 0.46, "isotope": "33S", "quadrupole_coupling_size_MHz": 2.34, "highest_NQR_line_MHz": 1.21}, "S2": {"Vzz_1e21_V_per_m2": 1.68, "asymmetry": 0.14, "isotope": "33S", "quadrupole_coupling_size_MHz": 2.82, "highest_NQR_line_MHz": 1.42}}}, "structure": {"cell": {"a": 6.436, "b": 11.143, "c": 6.434, "beta": 109.52}, "sites": [["Mg", "2a", 0, 0, 0], ["Mg", "4g", 0, 0.3349, 0], ["Mg", "4h", 0, 0.1674, 0.5], ["Cd", "2d", 0, 0.5, 0.5], ["S", "4i", 0.244, 0, 0.7561], ["S", "8j", 0.2448, 0.1704, 0.2466]], "relaxed_in": "r²SCAN", "starting_structure": "a calculated one from the Alexandria database"}, "ground_state": {"method": "r²SCAN", "program": "dft", "energy_above_hull_meV_per_atom": 26, "magnetic_order": "none"}, "run_times": {"this_property": ["r²SCAN single point with electric field gradients (12 atoms, 192 k-points): 10 s on 4 vCPUs (AMD EPYC)."]}}